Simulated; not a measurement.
{"title": "Selective deposition: a molecule's loss from a full layer of OctPO₃H₂ [octylphosphonic acid] on amorphous Si₃N₄ with 4.3 NH₂ and 4.3 NH per nm², by heat", "notation": "A star marks what is bound to the surface. Where an atom or a bond is called the face's, it may be the layer's.", "scope": "Only a few sorts of loss were searched, and “the by-product” is whatever leaves the layer. The molecule's going back as it came isn't among them. A step that takes a proton of the face's was tried only for a molecule with one nearby. No other isomer of what leaves was searched.", "series": [{"series": "Selective deposition: a molecule's loss from a layer of OctPO₃H₂ [octylphosphonic acid] on each surface, by heat", "what_changes": "the surface"}, {"series": "Selective deposition: a molecule's loss from a layer of each inhibitor on amorphous Si₃N₄ with 4.3 NH₂ and 4.3 NH per nm², by heat", "what_changes": "the inhibitor"}], "method": {"slab": "The slab was cut from a glass that learned NEP potentials quenched from the melt, and that r²SCAN+rVV10 relaxed to zero stress. Its lower part is held, and the cut bonds there are capped with H. The learned PET-MAD-S 1.6 annealed both the glass and the slab's top, and r²SCAN+rVV10 then chose among several forms. It carries a layer of PC₈H₁₈O₃ from OctPO₃H₂, held by O–Si bonds, in place of some of the face's NH₂ (OctPO₃H₂ + NH₂* → PC₈H₁₈O₃* + NH₃), with 5 in the cell, or 4.3 per nm². Learned potentials proposed that packing, and it's full by our own criterion. For each sort of loss up to three molecules were tried, from the half that the potential finds better held (or the nearest pairs, for a disulfide), and the easiest is given. A weaker one may go sooner, and the last ones later. For this record DFT relaxed all but the 39 held atoms of the slab's 240 (Si₃₁P₅C₄₀H₁₀₈N₄₁O₁₅), in a periodic cell of 10.73 by 10.87 Å at 87° (1.16 nm²) that is 35 Å high.", "dft": "Plane-wave PAW DFT, with a cutoff of 540 eV (around which the plane waves fade out), the Γ point alone, Gaussian smearing of 0.01 eV and a dipole correction. Each gas is one molecule in a box, at the same cutoff. Structures were converged on r²SCAN+rVV10's own forces, to 0.03 eV/Å unless a doubt says otherwise, by our optimiser, in which a learned potential only chooses the next point. Each energy is then a single point with a search for lower electronic states, magnetic ones included. The values in HSE06-D3(BJ), optB88-vdW, rev-vdW-DF2 and ωB97M-V are such single points on r²SCAN+rVV10's structures, and not those methods' own minima or saddles.", "search_for_reactions": "The sorts of reaction were chosen by rule, from the molecule's groups and the face's sites. Each was searched with the potential PET-MAD (PET-MAD-S 1.6, learned from r²SCAN without spin), with D3(BJ) added, from many conformers at a few sites of each kind, by climbing from half-made bonds and by driving them. DFT followed the likeliest paths of the likeliest sorts, going by their tops and by how firmly their products are held. A product is its own path's, and a lower one may lie at another site. A saddle has a negative curvature in DFT, and was followed down on both sides. No barrier was searched for between the layer and a path's own start. A lower path, or another reaction altogether, may exist.", "states": "All of these are r²SCAN+rVV10's, unless a key names another method. An atom's number is its place in the cell, and a bonded neighbour is any atom within about 1.3 times the sum of the covalent radii, which at a saddle can be a mere contact. Energies count from the surface before the step, with any arriving gas far away. An imaginary wavenumber is from DFT's curvature along a direction that the optimiser's model gave, so its size is a lower limit. A slab's gap and edges are those of the whole thin slab at its k-points, surface states and underside included, so they aren't the material's own. Where a molecule has no bound empty level, its LUMO is a state of its box. The dipole is the whole cell's, and is positive where its positive end is on top. Lists of vibrations hold the other atoms still, and so can give a smaller imaginary one. Positions are those of the molecule and the atoms that hold it, with the vacuum along +z."}, "known_errors": ["This method's transition states missed our check against measurements: r²SCAN+rVV10 put 18 of 19, mostly of small molecules on silicon and metals, lower against the gas than experiments do, and was off by 0.38 eV on average (76% of their mean size, or 3.7 decades in a rate at 250 °C), and rev-vdW-DF2 by 0.30 eV (59%). A second check judged r²SCAN+rVV10's mean errors by pass marks that we fixed beforehand. Its measurements are mostly of small molecules, and its desorptions mostly of weakly bound ones, near 200 K. The 55 free-energy barriers to desorption from metals were 22% off, mostly too high, which passes, but is no better than guessing one value for all (rev-vdW-DF2 was 30% off, mostly too low, and misses). Without Au and Ag r²SCAN+rVV10's error is 32%, which would miss. The 31 on bare oxides and graphite were 18% off, which passes (rev-vdW-DF2 was 29% off, and misses). The 20 prefactors of desorption were 1.5 decades off, mostly too high, which only just passes, but is no better than guessing one value for all. The 16 free-energy barriers to a first reaction on metals were 26% off, mostly too low, which misses (rev-vdW-DF2 was 26% off, mostly too low, and misses). The 14 free-energy barriers to a layer's decomposition on metals were 51% off, mostly too high, which misses, and is no better than guessing one value for all (rev-vdW-DF2 was 50% off, and misses). The worst was four times too high, in a perfect layer that left its fragments no free site, and 3 more layers gave no value. The 10 chances that a precursor reacts at a collision were 4.2 decades off, too high in 8, which misses, and is no better than guessing one value for all (rev-vdW-DF2 was 4.0 decades off, too high in 8, and misses). About half of those references are our estimates from the dose that saturates a face, whereas the calculation is for its best site. The 12 chances that H₂ or CH₄ reacts at a collision with a metal were 1.6 decades off, too high in 12, which passes (rev-vdW-DF2 was 1.0 decades off, too high in 10, and passes). The 43 full layers' densities were 27% off, which misses. On metals the outcome was right for 42 of 43 molecules that react on heating, and 18 of 27 that leave whole, which misses. Another 5 of its slowest cases hadn't ended. No rate was checked for a precursor of Mo, Ru or Hf, on a native oxide, or for any precursor on a layer.", "Outside the rates, energies are electronic ones, extrapolated to no smearing, with no zero-point, thermal or entropy terms and no spin–orbit coupling. They hold for this slab and coverage, and the slab's size wasn't varied for this case.", "The layer is one small, perfect patch, and its neighbours' rearranging adds noise to every energy. A molecule beside a gap, a step or an earlier loss may go much sooner. One that has made further bonds to the face or to its neighbours, which this layer leaves out, may go much later.", "These are calculated steps on ideal slabs, and no forecast of whether or where a film grows, even where the methods agree. A rule that we built on such steps called 22 of 50 published cases of selective deposition rightly (44%), where always saying “no selectivity” gets 25.", "The Si₃N₄ slab isn't in its lowest form. The values here count from the slab as it was prepared, unless they say otherwise."], "doubts": ["This is one patch of 1.2 nm² of one glass, whose sites differ from each other and from other patches'. Its top has tetrahedra that share an edge, which may be unusually reactive.", "Some of these results are doubtful; see the notes after them."], "reactions": [{"sort": "loss of its tail with a proton of the face's", "equation": "C₈H₁₈O₃P* + H* → C₈H₁₈ + HO₃P*", "reacting_bonds": {"where_the_path's_search_began": "with the proton of an NH₂ bonded to two Si, for the third molecule that was tried", "bonds_to_form": ["H90–C98"], "bonds_to_break": ["P99–C98", "N72–H90"], "pairs_that_the_search_drew_together": ["P99–N72"]}, "outcome": "One saddle was found on the path.", "values": [{"quantity": "energy of the highest saddle, from the surface before it", "eV": {"r²SCAN+rVV10": 2.9, "HSE06-D3(BJ)": 3.06, "optB88-vdW": 2.78, "rev-vdW-DF2": 2.78, "ωB97M-V": 3.01}, "agreement": "The slab's 5 methods with dispersion agree on the sign, and span 0.28 eV, or 10% of r²SCAN+rVV10's value."}, {"quantity": "reaction energy with all the products on the surface, from the surface before it", "eV": {"r²SCAN+rVV10": 2.62, "HSE06-D3(BJ)": 2.79, "optB88-vdW": 2.41, "rev-vdW-DF2": 2.5, "ωB97M-V": 2.62}, "agreement": "The slab's 5 methods with dispersion agree on the sign, and span 0.38 eV, or 15% of r²SCAN+rVV10's value."}, {"quantity": "reaction energy with the by-product in the gas, from the surface before it", "eV": {"r²SCAN+rVV10": 3.24, "HSE06-D3(BJ)": 3.36, "optB88-vdW": 3.38, "rev-vdW-DF2": 3.04, "ωB97M-V": 3.31}, "agreement": "The slab's 5 methods with dispersion agree on the sign, and span 0.34 eV, or 10% of r²SCAN+rVV10's value."}, {"quantity": "desorption energy of the by-product, which includes the surface's relaxation afterwards, with no barrier searched for", "eV": {"r²SCAN+rVV10": 0.62, "HSE06-D3(BJ)": 0.57, "optB88-vdW": 0.97, "rev-vdW-DF2": 0.54, "ωB97M-V": 0.69}, "agreement": "The slab's 5 methods with dispersion agree on the sign, and span 0.43 eV, or 69% of r²SCAN+rVV10's value."}], "states": [{"state": "the path's start", "is": "a minimum", "energy_eV": 0.31, "lengths_Å": {"H90–C98": 2.54, "P99–C98": 1.8, "N72–H90": 1.02, "P99–N72": 4.08}}, {"state": "the saddle", "is": "a saddle", "energy_eV": 2.9, "lengths_Å": {"H90–C98": 1.21, "P99–C98": 2.07, "N72–H90": 1.74, "P99–N72": 3.8}, "angles_deg": {"P99–C98–H90": 81, "N72–H90–C98": 146}, "imaginary_wavenumber_per_cm": 533, "bonded_neighbours_Å": {"N72": "H180 1.03, Si69 1.77, Si59 1.78", "H90": "C98 1.21", "C98": "H118 1.10, H119 1.11, H90 1.21, C97 1.52, P99 2.07", "P99": "O100 1.47, O101 1.50, O102 1.58, C98 2.07"}, "bader_charges_e": {"N72": -1.98, "H90": 0.33, "C98": -0.55, "P99": 3.53}, "gap_eV": {"r²SCAN+rVV10": 3.85, "HSE06-D3(BJ)": 4.83}, "dipole_e_Å": -0.23, "other_bonds_since_the_reactants": "H120–O131 formed, and O101–H120 parted"}, {"state": "the path's end", "is": "a minimum", "energy_eV": 2.62, "lengths_Å": {"H90–C98": 1.13, "P99–C98": 2.65, "N72–H90": 2.77, "P99–N72": 4.22}, "bonded_neighbours_Å": {"N72": "H180 1.03, Si59 1.74, Si69 1.74", "H90": "C98 1.13", "C98": "H118 1.08, H119 1.09, H90 1.13, C97 1.51", "P99": "O100 1.46, O101 1.48, O102 1.55"}, "bader_charges_e": {"N72": -2.06, "H90": -0.1, "C98": 0.01, "P99": 3.58}, "gap_eV": {"r²SCAN+rVV10": 3.15, "HSE06-D3(BJ)": 4.2}, "dipole_e_Å": -0.24, "other_bonds_since_the_reactants": "H120–O131 formed, and O101–H120 parted"}, {"state": "the surface after the step", "is": "a minimum", "lengths_Å": {"P99–N72": 4.23}, "bonded_neighbours_Å": {"N72": "H180 1.02, Si69 1.74, Si59 1.74", "P99": "O101 1.46, O100 1.46, O102 1.55"}, "bader_charges_e": {"N72": -2.05, "P99": 3.63}, "gap_eV": {"r²SCAN+rVV10": 3.76, "HSE06-D3(BJ)": 4.75}, "band_edges_from_the_vacuum_eV": {"r²SCAN+rVV10": {"highest_filled": -5.94, "lowest_empty": -2.18}, "HSE06-D3(BJ)": {"highest_filled": -6.61, "lowest_empty": -1.87}}, "dipole_e_Å": -0.45, "other_bonds_since_the_reactants": "H120–O131 formed, and O101–H120 parted"}, {"state": "the leaving gas", "is": "a molecule of C₈H₁₈", "lengths_Å": {"H90–C98": 1.09}, "bonded_neighbours_Å": {"H90": "C98 1.09", "C98": "H90 1.09, H119 1.09, H118 1.09, C97 1.52"}, "bader_charges_e": {"H90": -0.02, "C98": 0.05}, "homo_lumo_gap_eV": {"r²SCAN+rVV10": 7.28, "HSE06-D3(BJ)": 7.66}}], "vibrations_at_its_top": {"method": "r²SCAN+rVV10, harmonic, with imaginary wavenumbers written as negative", "moving_atoms": "C8H20NO2P", "zero_point_energy_less_the_reactants_eV": -0.18, "wavenumbers_per_cm": [3158, 3092, 3086, 3074, 3047, 3044, 3031, 3011, 3005, 3002, 2996, 2992, 2990, 2973, 2972, 2965, 2959, 2917, 2530, 1889, 1496, 1491, 1488, 1483, 1477, 1467, 1464, 1459, 1403, 1396, 1393, 1383, 1373, 1344, 1340, 1332, 1320, 1319, 1293, 1283, 1263, 1250, 1240, 1211, 1182, 1163, 1146, 1104, 1095, 1077, 1072, 1060, 1035, 1028, 1023, 1013, 991, 964, 938, 898, 885, 824, 806, 781, 778, 757, 738, 730, 626, 559, 551, 515, 484, 459, 419, 399, 383, 358, 325, 317, 310, 290, 266, 208, 193, 180, 176, 149, 136, 118, 102, 86, 72, 55, 41, -500]}, "positions_Å": {"the saddle": "Si59 -0.07 8.55 12.42; Si69 2.16 9.33 12.80; N72 0.95 8.59 13.87; H90 1.58 7.25 14.79; C91 5.20 11.14 22.93; C92 4.21 10.22 22.23; C93 4.59 9.94 20.78; C94 3.59 9.04 20.07; C95 3.93 8.75 18.61; C96 2.82 7.95 17.94; C97 3.09 7.63 16.47; C98 1.93 6.85 15.87; P99 2.60 5.28 14.72; O100 3.82 5.75 14.05; O101 2.68 4.18 15.74; O102 1.36 5.03 13.78; H103 6.20 10.71 22.93; H104 5.25 12.11 22.43; H105 4.91 11.32 23.97; H106 4.15 9.26 22.77; H107 3.21 10.65 22.26; H108 5.59 9.50 20.73; H109 4.66 10.90 20.24; H110 3.51 8.09 20.62; H111 2.59 9.50 20.12; H112 4.87 8.19 18.55; H113 4.08 9.69 18.07; H114 1.88 8.52 18.01; H115 2.66 7.02 18.49; H116 3.23 8.55 15.91; H117 4.02 7.06 16.37; H118 1.68 5.95 16.46; H119 0.96 7.34 16.13; H180 0.70 9.21 14.65", "the surface after the step": "Si59 -0.09 8.58 12.45; Si69 2.13 9.32 12.84; N72 0.89 8.67 13.88; P99 2.88 5.04 14.73; O100 4.11 5.42 14.05; O101 2.62 4.93 16.16; O102 1.63 4.83 13.85; H180 0.66 9.18 14.74"}, "notes_on_the_results": {"doubts": ["By the path's end, O101–H120 parted too. The energies include that."]}}], "other_sorts_that_were_searched": [{"sort": "leaving with a proton of the face's", "equation": "C₈H₁₈O₃P* + H* → OctPO₃H₂", "outcome": "The potential ranked it behind those above, so DFT didn't follow it."}], "rates": {"about": "Rates are by transition-state theory, from each named method's energies on r²SCAN+rVV10's structures, with a value for each temperature. The spread is the range of the methods' logarithms. rev-vdW-DF2 and optB88-vdW are close kin, so their agreement shows little. Gases are ideal, with their translation, rigid rotation, symmetry number and spin. Calculated vibrations are r²SCAN+rVV10's harmonic ones, of the whole molecule and of the surface's light atoms that it engages. A small imaginary one counts as real, and any under 50 cm⁻¹ is raised to that. Every site is taken to cover 0.2 nm², to match the calculated one, to ignore its neighbours and to trap each molecule that strikes it while it's empty. Desorption follows from that by detailed balance. “At once” marks a constant over kT/h, about 10¹³ s⁻¹, where this theory fails and no spread is given. A reaction's rate is how fast an unreacted site is converted for good, if that were its only reaction. A layer's group that leaves as a molecule counts as lost only once it's in the gas. Tunnelling, other conformers and a weakly bound molecule's free gliding are left out, so the spread isn't the whole error. These are single steps on an ideal face, and not rates of growth.", "celsius": [150, 250, 350, 450], "reactions": [{"equation": "C₈H₁₈O₃P* + H* → C₈H₁₈ + HO₃P*", "vibrations": "calculated", "over_its_transition_state": {"log10_prefactor_per_second_at_250_C": 13.7, "arrhenius_activation_energy_eV_at_250_C": {"r²SCAN+rVV10": 2.77, "rev-vdW-DF2": 2.65, "optB88-vdW": 2.65, "HSE06-D3(BJ)": 2.93, "ωB97M-V": 2.88}, "log10_rate_constant_per_second": {"r²SCAN+rVV10": [-19.3, -13.0, -8.7, -5.6], "rev-vdW-DF2": [-17.9, -11.9, -7.8, -4.8], "optB88-vdW": [-17.9, -11.9, -7.8, -4.8], "HSE06-D3(BJ)": [-21.2, -14.5, -10.0, -6.7], "ωB97M-V": [-20.7, -14.1, -9.7, -6.4], "spread": [3.3, 2.6, 2.2, 1.9]}}, "log10_reverse_rate_constant_per_second": {"r²SCAN+rVV10": [10.2, 10.6, 10.8, 11.0], "rev-vdW-DF2": [10.2, 10.6, 10.8, 11.0], "optB88-vdW": [9.2, 9.8, 10.1, 10.4], "HSE06-D3(BJ)": [10.4, 10.7, 10.9, 11.1], "ωB97M-V": [8.9, 9.5, 9.9, 10.2], "spread": [1.5, 1.2, 1.0, 0.9]}, "desorption_of_its_by_product": {"log10_rate_constant_per_second": {"r²SCAN+rVV10": [12.8, "at once", "at once", "at once"], "rev-vdW-DF2": ["at once", "at once", "at once", "at once"], "optB88-vdW": [8.6, 10.7, 12.0, 13.0], "HSE06-D3(BJ)": ["at once", "at once", "at once", "at once"], "ωB97M-V": [11.9, "at once", "at once", "at once"]}}, "log10_rate_per_site_per_second": {"r²SCAN+rVV10": [-19.3, -13.0, -8.7, -5.6], "rev-vdW-DF2": [-17.9, -11.9, -7.8, -4.8], "optB88-vdW": [-18.6, -11.9, -7.8, -4.8], "HSE06-D3(BJ)": [-21.2, -14.5, -10.0, -6.7], "ωB97M-V": [-20.7, -14.1, -9.7, -6.4], "spread": [3.3, 2.6, 2.2, 1.9]}}]}, "notes_on_the_results": {"doubts": ["The layer is crowded, in that its weakest molecule gains 0.5 eV less than a lone one in r²SCAN+rVV10. Any one molecule's loss can relieve that, so a fast loss may only thin the layer."]}, "run_times": ["r²SCAN+rVV10 relaxation, with the learned potential PET-MAD choosing the steps, 2 runs (214 to 240 atoms): 88 to 462 s each on 16 vCPUs (Intel Xeon).", "r²SCAN+rVV10 single point, with a search for lower electronic states, 6 runs (214 to 240 atoms): 83 to 375 s each on 16 vCPUs (AMD EPYC, Intel Xeon).", "search for the step's paths with the learned potential PET-MAD and D3(BJ), 2 runs (240 atoms): 7,769 to 8,603 s each on 32 vCPUs (AMD EPYC, Intel Xeon).", "r²SCAN+rVV10 search for saddles and their ends in the DFT code, with the learned potential PET-MAD choosing the steps (240 atoms): 5,337 s on 16 vCPUs (Intel Xeon).", "r²SCAN+rVV10 relaxation of a molecule in the DFT code, with the learned potential PET-MAD choosing the steps (26 atoms): 75 s on 8 vCPUs (Intel Xeon).", "r²SCAN+rVV10 single point of a molecule in the DFT code, with a search for lower electronic states (26 atoms): 74 s on 8 vCPUs (Intel Xeon).", "rev-vdW-DF2 single point of a molecule in the DFT code, with a search for lower electronic states (26 atoms): 39 s on 8 vCPUs (AMD EPYC).", "optB88-vdW single point of a molecule in the DFT code, with a search for lower electronic states (26 atoms): 39 s on 8 vCPUs (AMD EPYC).", "HSE06-D3(BJ) single point of a molecule in the DFT code, with a search for lower electronic states (26 atoms): 101 s on 16 vCPUs (Intel Xeon).", "ωB97M-V single point of a molecule in the DFT code, with a search for lower electronic states (26 atoms): 196 s on 16 vCPUs (Intel Xeon).", "rev-vdW-DF2 single point, with a search for lower electronic states (240 atoms): 86 s on 16 vCPUs (AMD EPYC).", "optB88-vdW single point, with a search for lower electronic states (240 atoms): 125 s on 16 vCPUs (Intel Xeon).", "HSE06-D3(BJ) single point, with a search for lower electronic states (240 atoms): 526 s on 16 vCPUs (Intel Xeon).", "ωB97M-V single point, with a search for lower electronic states (240 atoms): 1,468 s on 16 vCPUs (Intel Xeon).", "rev-vdW-DF2 single points on 3 structures in the DFT code, with a search for lower electronic states (240 atoms): 469 s on 16 vCPUs (Intel Xeon).", "optB88-vdW single points on 3 structures in the DFT code, with a search for lower electronic states (240 atoms): 186 s on 16 vCPUs (AMD EPYC).", "HSE06-D3(BJ) single points on 3 structures in the DFT code, with a search for lower electronic states (240 atoms): 1,956 s on 16 vCPUs (Intel Xeon).", "ωB97M-V single points on 3 structures in the DFT code, with a search for lower electronic states (240 atoms): 3,672 s on 16 vCPUs (Intel Xeon).", "r²SCAN+rVV10 force constants by finite differences in the DFT code, 10 runs (214 to 240 atoms): 474 to 2,381 s each on 16 vCPUs (AMD EPYC, Intel Xeon).", "r²SCAN+rVV10 force constants by finite differences in the DFT code (26 atoms): 1,635 s on 8 vCPUs (AMD EPYC)."]}